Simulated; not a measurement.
{"formula": "MgHgS2", "space_group": "Pmc2_1", "property": "infrared spectrum", "method": {"name": "r²SCAN, from the harmonic vibrations at Γ and the Born charges", "program": "dft", "known_error": "In our tests of r²SCAN on 200 measured infrared and Raman lines of 41 crystals, half of the frequencies were within 1.6% and nine in ten within 7%, soft ones worst, but no intensity was compared with a measurement."}, "notes": ["By symmetry, the optical modes are 4A2, seen in Raman spectra alone; and 7A1 + 3B1 + 7B2, seen in both Raman and infrared spectra.", "Only a few kinds of bond are examined in naming a mode's motion, so it may also stretch others.", "The lines are at their harmonic, transverse frequencies. Stability away from Γ wasn't calculated. Intensities are areas, averaged over directions and for a mole of the formula as it's written. A relative one has the largest as 100, and is null where symmetry forbids the line. Brackets give the direction of the field that is absorbed. Only the main shares of the kinetic energy are given.", "The values leave out spin–orbit coupling.", "The remaining notes are on the crystal's structure and ground state.", "The gap in r²SCAN is typically 20 to 30% too narrow, by our tests."], "caution": "Some of these results are doubtful; see the notes after them.", "values": {"infrared_active_lines": 17, "strongest_line_cm-1": 336, "its_intensity_km_per_mol": 256, "total_intensity_km_per_mol": 1470, "highest_polar_longitudinal_frequency_cm-1": 385, "lines": [{"frequency_cm-1": 24, "symmetry": "A2", "relative_intensity": null, "raman_active": true, "kinetic_energy": "Hg 93%"}, {"frequency_cm-1": 33, "symmetry": "A1 (∥ c)", "relative_intensity": 0, "raman_active": true, "kinetic_energy": "Hg 86%"}, {"frequency_cm-1": 53, "symmetry": "B2 (∥ b)", "relative_intensity": 0, "raman_active": true, "kinetic_energy": "Hg 88%"}, {"frequency_cm-1": 56, "symmetry": "B1 (∥ a)", "relative_intensity": 8, "raman_active": true, "kinetic_energy": "S 42%, Mg 33%, Hg 25%"}, {"frequency_cm-1": 76, "symmetry": "A2", "relative_intensity": null, "raman_active": true, "kinetic_energy": "S 56%, Mg 44%"}, {"frequency_cm-1": 84, "symmetry": "A1 (∥ c)", "relative_intensity": 13, "raman_active": true, "kinetic_energy": "S 44%, Mg 34%, Hg 22%"}, {"frequency_cm-1": 134, "symmetry": "B2 (∥ b)", "relative_intensity": 19, "raman_active": true, "kinetic_energy": "S 48%, Hg 30%, Mg 22%"}, {"frequency_cm-1": 175, "symmetry": "A1 (∥ c)", "relative_intensity": 9, "raman_active": true, "kinetic_energy": "S 59%, Mg 22%, Hg 19%", "motion": "stretches Hg–S"}, {"frequency_cm-1": 197, "symmetry": "B2 (∥ b)", "relative_intensity": 10, "raman_active": true, "kinetic_energy": "S 63%, Mg 27%", "motion": "stretches Hg–S"}, {"frequency_cm-1": 210, "symmetry": "A2", "relative_intensity": null, "raman_active": true, "kinetic_energy": "S 93%", "motion": "stretches Hg–S"}, {"frequency_cm-1": 220, "symmetry": "B1 (∥ a)", "relative_intensity": 92, "raman_active": true, "kinetic_energy": "S 89%", "motion": "stretches Hg–S"}, {"frequency_cm-1": 238, "symmetry": "A1 (∥ c)", "relative_intensity": 63, "raman_active": true, "kinetic_energy": "S 87%", "motion": "stretches Hg–S"}, {"frequency_cm-1": 251, "symmetry": "B2 (∥ b)", "relative_intensity": 45, "raman_active": true, "kinetic_energy": "S 85%", "motion": "stretches Hg–S"}, {"frequency_cm-1": 274, "symmetry": "A1 (∥ c)", "relative_intensity": 18, "raman_active": true, "kinetic_energy": "S 94%", "motion": "stretches Hg–S"}, {"frequency_cm-1": 282, "symmetry": "B2 (∥ b)", "relative_intensity": 8, "raman_active": true, "kinetic_energy": "S 90%", "motion": "stretches Hg–S"}, {"frequency_cm-1": 310, "symmetry": "A1 (∥ c)", "relative_intensity": 30, "raman_active": true, "kinetic_energy": "Mg 69%, S 31%", "motion": "stretches Mg–S"}, {"frequency_cm-1": 331, "symmetry": "B2 (∥ b)", "relative_intensity": 12, "raman_active": true, "kinetic_energy": "Mg 59%, S 41%", "motion": "stretches Mg–S"}, {"frequency_cm-1": 336, "symmetry": "B2 (∥ b)", "relative_intensity": 100, "raman_active": true, "kinetic_energy": "Mg 57%, S 42%", "motion": "stretches Mg–S"}, {"frequency_cm-1": 344, "symmetry": "A2", "relative_intensity": null, "raman_active": true, "kinetic_energy": "Mg 56%, S 44%", "motion": "stretches Mg–S"}, {"frequency_cm-1": 347, "symmetry": "B1 (∥ a)", "relative_intensity": 82, "raman_active": true, "kinetic_energy": "Mg 53%, S 47%", "motion": "stretches Mg–S"}, {"frequency_cm-1": 347, "symmetry": "A1 (∥ c)", "relative_intensity": 67, "raman_active": true, "kinetic_energy": "S 52%, Mg 48%", "motion": "stretches Mg–S"}]}, "structure": {"cell": {"a": 4.113, "b": 7.057, "c": 6.689}, "sites": [["Mg", "2a", 0, 0.1691, 0], ["Hg", "2b", 0.5, 0.3271, 0.4958], ["S", "2a", 0, 0.1538, 0.6341], ["S", "2b", 0.5, 0.3259, 0.1121]], "relaxed_in": "r²SCAN", "starting_structure": "a calculated one from the Alexandria database"}, "ground_state": {"method": "r²SCAN", "program": "dft", "energy_above_hull_meV_per_atom": 35, "magnetic_order": "none"}, "notes_on_the_results": {"notes": ["The second strongest line, at 220 cm⁻¹, is 92% as strong as the strongest, so a small error could make them change places.", "The Born charges, as means over directions and each element's atoms, are 1.98 for Mg, 2.44 for Hg and −2.21 for S."]}, "run_times": {"this_property": ["r²SCAN DFPT Γ-point phonons, permittivity and Born charges with their ground state (8 atoms, 90 k-points, further k-points of its own for the field's response): 52 s on 16 vCPUs (AMD EPYC)."]}}